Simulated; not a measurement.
{"formula": "Mn4SnH2Si4B2O18", "space_group": "P-1", "property": "band gap", "method": {"name": "HSE06, without phonons or spin–orbit coupling, but for the values that name the coupling", "program": "dft", "known_error": "We have no test on such salts of divalent manganese, and in our tests on ten ionic halides without moments, to which it gave 4 to 6 eV, HSE06 was 1.1 to 2.6 eV narrower than the measured band gap."}, "notes": ["The least direct gap is taken within one spin.", "Excitations within a partly filled d shell can absorb light far below this gap.", "That is with the moments along c, and is only an estimate, since a magnet's band edges may be other states in the two methods.", "Coordinates of k are in the reciprocal axes of the conventional cell.", "The remaining notes are on the crystal's structure and ground state.", "r²SCAN+U can choose the wrong magnetic order, or give one to a crystal that really has none."], "structure": {"cell": {"a": 6.99, "b": 7.37, "c": 7.678, "alpha": 78.27, "beta": 62.97, "gamma": 76.93}, "sites": [["Mn", "2i", 0.0415, 0.2878, 0.2638], ["Mn", "2i", 0.4547, 0.7234, 0.7357], ["Sn", "1a", 0, 0, 0], ["H", "2i", 0.3291, 0.9516, 0.3412], ["Si", "2i", 0.246, 0.6743, 0.2226], ["Si", "2i", 0.3168, 0.3269, 0.7572], ["B", "2i", 0.1795, 0.1239, 0.5686], ["O", "2i", 0.0239, 0.7472, 0.4101], ["O", "2i", 0.1464, 0.9571, 0.709], ["O", "2i", 0.1574, 0.2204, 0.963], ["O", "2i", 0.2495, 0.55, 0.734], ["O", "2i", 0.2507, 0.8052, 0.0223], ["O", "2i", 0.2824, 0.4552, 0.2065], ["O", "2i", 0.2815, 0.0839, 0.3606], ["O", "2i", 0.3332, 0.2291, 0.5765], ["O", "2i", 0.4354, 0.7254, 0.2639]], "relaxed_in": "r²SCAN+U (U = 1.7 eV on Mn)", "starting_structure": "a measured one from the Crystallography Open Database"}, "values": {"band_gap_eV": 4.54, "gap_type": "indirect", "valence_top_at": "zone-boundary point k = (0.5, 0, 0.5)", "conduction_bottom_at": "Γ", "least_direct_gap_eV": 4.63, "least_direct_gap_at": "Γ", "band_gap_with_spin_orbit_eV": 4.54, "sizes_of_the_largest_moments_within_atomic_spheres_μB": {"Mn": 4.25}}, "ground_state": {"method": "r²SCAN+U", "program": "dft", "energy_above_hull_meV_per_atom": 0, "band_gap_eV": 3.51, "band_gap_with_spin_orbit_eV": 3.51, "magnetic_order": "ferrimagnetic"}, "notes_on_the_results": {"notes": ["Both edges belong to the spin of the negative moments.", "Spin–orbit coupling doesn't change the gap in r²SCAN+U on this structure, and so is taken not to change HSE06's.", "The remaining notes are on the crystal's structure and ground state.", "Its opposed Mn moments are equal, as in an antiferromagnet, and it counts as ferrimagnetic only because no symmetry relates their sites."]}, "run_times": {"this_property": ["HSE06 single point with band energies (31 atoms, 18 k-points, bands at 7 k-points, spin-polarised): 84 s on 16 vCPUs (AMD EPYC)."]}}